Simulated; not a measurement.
{"formula": "Y6CN2S3", "space_group": "C2/m", "property": "orbital make-up of the electronic states", "method": {"name": "r²SCAN, with Löwdin's projections of the states", "program": "our DFT code", "known_error": "In our tests on 61 crystals, our DFT code and VASP agreed within 0.05 eV on a centre and 1 point on a share nine times in ten, but another choice of orbitals often changes a share by 10 to 60% of itself, and typically moves a centre by 0.1 eV, or by 0.3 for an early metal's d and 0.7 for a metal's p."}, "notes": ["Our DFT code projects the states on free atoms' orbitals, made orthogonal by Löwdin's method, and our own script averages over energy, so counts and shares are approximate.", "A shell's centre is the mean energy of the middle 80% of its filled states, over all its element's atoms, and its marks are the means around their 10% and 90% points. Its count includes its share of the bonds, so a formally empty shell has one too.", "What a shell has below the lowest energy that is counted, as in the 2s bands of N, O and F, is left out, so its count can be short.", "Energies are from the Fermi level, and states are counted down to −12 eV. A shell may have gaps between its marks, so its centre is a mean and needn't be a level. Weight in a distant band can pull a mark far out, and the centre too.", "Densities of states are of both spins, and are converged to about 5%, except beside narrow peaks and in dips. Those at the Fermi level are averaged over about 0.1 eV, so beside a steep edge they take in its tail.", "The rest of the states lies in shells that aren't named, such as most elements' outer s, or in no orbital, as between the atoms. Most metals' empty p shells aren't projected on, so their neighbours' counts and shares take in part of that weight.", "The d shell of Y is wide enough to take in part of the neighbours' states, so its weight in the filled states and at the Fermi level can be too high."], "values": {"filled_shells": {"Y 4d": {"electrons_per_atom": 1.7, "centre_eV": -3.56, "lower_mark_eV": -6.3, "upper_mark_eV": -0.6}, "C 2p": {"electrons_per_atom": 3.4, "centre_eV": -2.31, "lower_mark_eV": -3.1, "upper_mark_eV": -2.1}, "N 2p": {"electrons_per_atom": 4.2, "centre_eV": -3.67, "lower_mark_eV": -4.5, "upper_mark_eV": -3.2}, "S 3p": {"electrons_per_atom": 4.7, "centre_eV": -4.93, "lower_mark_eV": -6.0, "upper_mark_eV": -3.5}}, "states_at_the_fermi_level_per_eV_per_atom": 0.26, "mean_states_per_eV_per_atom_in_ranges_from_the_fermi_level": {"−1.5 to 0 eV": 0.11, "−0.3 to 0 eV": 0.22, "0 to 0.3 eV": 0.3, "0 to 1.5 eV": 0.29}, "shares_at_the_fermi_level_percent": {"Y 4d": 85, "S 3p": 6, "N 2p": 3, "C 2p": 3, "the rest": 4}, "states_at_the_fermi_level_per_eV_per_atom_of_its_element": {"Y 4d": 0.44, "C 2p": 0.079, "N 2p": 0.051, "S 3p": 0.059}}, "structure": {"cell": {"a": 6.329, "b": 10.959, "c": 6.613, "beta": 108.63}, "sites": [["Y", "4i", 0.2636, 0, 0.7893], ["Y", "8j", 0.2373, 0.1669, 0.2112], ["C", "2a", 0, 0, 0], ["N", "4g", 0, 0.3334, 0], ["S", "2d", 0, 0.5, 0.5], ["S", "4h", 0, 0.1663, 0.5]], "relaxed_in": "r²SCAN", "starting_structure": "a calculated one from the Alexandria database"}, "ground_state": {"method": "r²SCAN", "program": "our DFT code", "energy_above_hull_meV_per_atom": 10, "magnetic_order": "none"}, "notes_on_the_results": {"notes": ["Within 1.5 eV of the Fermi level the density of states, per eV and atom and averaged over about 0.1 eV, is highest (0.45) at the upper end of that range. Unaveraged, it is under 0.002, as in a gap or a very light band, from about −1.83 to −1.38 eV."]}, "run_times": {"this_property": ["Our DFT code, r²SCAN single point with density of states (12 atoms, 294 k-points, 1,859-point k-mesh for the density of states): 46 s on 16 vCPUs (AMD EPYC)."]}}